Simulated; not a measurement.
{"formula": "CeCm(PO4)2", "space_group": "I-4m2", "property": "refractive index and optical absorption", "method": {"name": "r²SCAN+U by independent particles, moved to HSE06's gap, without excitons, local fields, phonons or spin–orbit coupling", "program": "dft", "known_error": "We have no test on magnets, and in our tests on 54 other crystals with direct gaps over 1.2 eV, it missed the refractive index measured below the gap by 3% on average."}, "notes": ["Spin–orbit coupling, which is left out, splits a partly filled f shell, and may change the gap and this spectrum markedly.", "The onsets share the error of HSE06's gap. We have no test on such magnets, and in our tests on four magnetic dioxides of actinides HSE06 missed the measured gap by 0.3 eV on average.", "Coordinates of k are in the reciprocal axes of the conventional cell.", "The remaining notes are on the crystal's structure and ground state.", "Nearly all the compounds of Cm from which the hull is built are copies of like elements' compounds, so a missing competing phase is likelier than usual.", "In our tests on UO₂, CeO₂ and CeF₃, the gap in r²SCAN+U was about 1 to 3 eV too narrow (against the measured gaps in Chen and Kaltsoyannis, J. Phys. Chem. C 126, 11426, 2022; Lukens et al., Chemical Science, 2023; and Itoh et al., Journal of Luminescence, 2009).", "r²SCAN+U can choose the wrong magnetic order, or give one to a crystal that really has none."], "caution": "The crystal's structure or ground state is in some doubt; see the notes after the results.", "values": {"refractive_index_at_long_wavelengths": 1.72, "electronic_permittivity": 2.97, "refractive_index_at_589_nm": 1.74, "refractive_index_at_589_nm_by_polarisation": {"across c": 1.71, "along c": 1.78}, "birefringence_at_long_wavelengths": 0.066, "birefringence_at_589_nm": 0.068, "abbe_number": 78, "onset_of_direct_absorption_at_1_per_μm_eV": 4.9, "onset_above_band_gap_eV": 0.37, "onset_of_direct_absorption_at_10_per_μm_eV": 7.9, "direct_absorption_at_589_nm_per_μm": 0, "efficiency_of_an_ideal_solar_cell_0.5_μm_thick_by_direct_absorption_percent": 0.0}, "structure": {"cell": {"a": 7.124, "c": 6.248}, "sites": [["Ce", "2a", 0, 0, 0], ["Cm", "2c", 0, 0.5, 0.25], ["P", "2b", 0, 0, 0.5], ["P", "2d", 0, 0.5, 0.75], ["O", "8i", 0.1718, 0, 0.6508], ["O", "8i", 0.3301, 0, 0.0967]], "relaxed_in": "r²SCAN+U (U = 1 eV on Ce)", "starting_structure": "a guess, made by putting other elements into another crystal's structure, with its cell estimated from like compounds, by learned potentials and a fit to DFT's volumes"}, "ground_state": {"method": "r²SCAN+U", "program": "dft", "energy_above_hull_meV_per_atom": 24, "magnetic_order": "ferrimagnetic", "kind_of_order_is_decided_in_this_method": false}, "notes_on_the_results": {"notes": ["Every transition is moved up by 2.62 eV, which makes the least direct gap 4.56 eV, as in HSE06. The band gap in HSE06 is 4.53 eV, and without phonons nothing is absorbed between the two.", "The transition across r²SCAN+U's least direct gap, at a point near k = (0, 0, 0.69), is forbidden or nearly so: its Kane energy 2|p|²/m is under 0.01 eV. No transition at that point up to 3.0 eV higher has a mean Kane energy of 1 eV.", "Direct absorption that is under 1 per μm, but can still matter in a thick piece, begins at the least direct gap of 4.56 eV.", "The polarisations' onsets lie close together: their spread, from where one reaches 1 per μm to where all do, is 0.01 eV.", "Up to 12 eV, the mean ε₂, smoothed by 0.1 eV, has peaks of 0.14 at 6.5 eV and 1.1 at 8.1 eV.", "The shift exceeds the gap that it corrects, so the strength of the absorption near the edge is uncertain. Where that absorption is strong, the index is uncertain too, even at long wavelengths. In a magnet one shift for all transitions is crude, and those within an ion's own shell, which colour many such crystals, are missing. With Cm, spin–orbit coupling could lower the edge by anything from almost nothing to about 1.2 eV, and no value from this spectrum is corrected for that. If p, d or f levels of Cm form a band edge, spin–orbit coupling mixes them, which can brighten a weak or forbidden transition, though not one that parity forbids. r²SCAN+U misplaces the f levels of Ce and Cm, so the transitions from or to them are unreliable.", "The remaining notes are on the crystal's structure and ground state.", "The magnetic order is undecided, since the lowest states are too close to rank with confidence.", "The gap depends on the order: in r²SCAN+U and on the same k-points, another state, with opposed spins and no net moment, has a gap that is 0.06 eV wider."]}, "run_times": {"this_property": ["HSE06 single point with band energies (12 atoms, 45 k-points, bands at 6 k-points, spin-polarised): 97 s on 16 vCPUs (Intel Xeon).", "r²SCAN+U single point with independent-particle optics, 2 runs (12 atoms, 256 k-points, spin-polarised): 2.4 min (1 k-point for the optics, 42 empty bands) and 11 min (60 empty bands, k·p interpolation between the k-points) on 4 vCPUs (Intel Xeon).", "Together these used 78 vCPU-minutes."]}}